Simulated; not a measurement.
{"formula": "C6H9N3O2", "space_group": "P2_1", "property": "orbital make-up of the electronic states", "method": {"name": "r²SCAN+rVV10, with Löwdin's projections of the states", "program": "our DFT code", "known_error": "In our tests on 61 crystals, our DFT code and VASP agreed within 0.05 eV on a centre and 1 point on a share nine times in ten, but another choice of orbitals often changes a share by 10 to 60% of itself, and typically moves a centre by 0.1 eV, or by 0.3 for an early metal's d and 0.7 for a metal's p."}, "notes": ["Our DFT code projects the states on free atoms' orbitals, made orthogonal by Löwdin's method, and our own script averages over energy, so counts and shares are approximate.", "A shell's centre is the mean energy of the middle 80% of its filled states, over all its element's atoms, and its marks are the means around their 10% and 90% points. Its count includes its share of the bonds, so a formally empty shell has one too.", "Energies are from the valence-band top, and states are counted down to −12 eV. A shell may have gaps between its marks, so its centre is a mean and needn't be a level. Weight in a distant band can pull a mark far out, and the centre too.", "The shares of the highest filled and the lowest empty state are means over any states that are degenerate with them. Those within 0.3 eV can differ, since a flatter band nearby can outweigh that state.", "The rest of the states lies in shells that aren't named, such as most elements' outer s, or in no orbital, as between the atoms.", "The remaining notes are on the crystal's structure and ground state.", "In a crystal of molecules, the gap in r²SCAN+rVV10 was typically 35 to 45% narrower than by G₀W₀ in our tests."], "caution": "Some of these results are doubtful; see the notes after them.", "structure": {"cell": {"a": 5.1, "b": 7.07, "c": 9.43, "beta": 96.4}, "sites": [["C", "2a", 0.0549, 0, 0.0049], ["C", "2a", 0.0669, 0.8856, 0.4844], ["C", "2a", 0.1221, 0.0578, 0.8566], ["C", "2a", 0.1283, 0.8822, 0.7612], ["C", "2a", 0.1971, 0.9289, 0.6157], ["C", "2a", 0.428, 0.044, 0.4582], ["H", "2a", 0.0276, 0.6563, 0.1908], ["H", "2a", 0.0659, 0.3159, 0.2462], ["H", "2a", 0.1141, 0.3098, 0.5454], ["H", "2a", 0.1869, 0.9543, 0.2754], ["H", "2a", 0.2703, 0.7809, 0.8143], ["H", "2a", 0.3555, 0.2934, 0.9041], ["H", "2a", 0.422, 0.6156, 0.5936], ["H", "2a", 0.4484, 0.1572, 0.768], ["H", "2a", 0.477, 0.5876, 0.0639], ["O", "2a", 0.186, 0.4782, 0.9818], ["O", "2a", 0.2438, 0.9718, 0.0992], ["N", "2a", 0.2168, 0.9599, 0.386], ["N", "2a", 0.3802, 0.1571, 0.8678], ["N", "2a", 0.4246, 0.0282, 0.5977]], "relaxed_in": "r²SCAN+rVV10", "starting_structure": "a measured one from the Crystallography Open Database"}, "values": {"filled_shells": {"C 2p": {"electrons_per_atom": 2.6, "centre_eV": -5.45, "lower_mark_eV": -9.7, "upper_mark_eV": -0.9}, "H 1s": {"electrons_per_atom": 0.6, "centre_eV": -6.75, "lower_mark_eV": -10.2, "upper_mark_eV": -3.7}, "O 2p": {"electrons_per_atom": 4.7, "centre_eV": -3.16, "lower_mark_eV": -7.3, "upper_mark_eV": -1.0}, "N 2p": {"electrons_per_atom": 3.8, "centre_eV": -5.79, "lower_mark_eV": -9.8, "upper_mark_eV": -1.7}}, "shares_within_0.3_eV_of_the_valence_band_top_percent": {"C 2p": 90, "N 2p": 5, "H 1s": 2, "O 2p": 2, "the rest": 1}, "shares_within_0.3_eV_of_the_conduction_band_bottom_percent": {"C 2p": 52, "N 2p": 17, "O 2p": 16, "H 1s": 5, "the rest": 11}, "shares_of_the_highest_filled_state_percent": {"C 2p": 92, "N 2p": 4, "H 1s": 2, "O 2p": 1, "the rest": 1}, "shares_of_the_lowest_empty_state_percent": {"C 2p": 48, "N 2p": 16, "O 2p": 13, "H 1s": 9, "the rest": 14}}, "ground_state": {"method": "r²SCAN+rVV10", "program": "our DFT code", "energy_above_hull_meV_per_atom": 141, "magnetic_order": "none"}, "notes_on_the_results": {"notes": ["What a shell has below the lowest energy that is counted, as in the 2s bands of N, O and F, is left out, so its count can be short. That limit may run through a band here, so the marks and centres of H 1s may depend on it."]}, "run_times": {"this_property": ["Our DFT code, r²SCAN+rVV10 single point with density of states (40 atoms, 60 k-points, 528-point k-mesh for the density of states): 64 s on 16 vCPUs (AMD EPYC)."]}}